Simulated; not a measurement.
{"formula": "Cs2HoYSe4", "space_group": "P2/m", "property": "refractive index and optical absorption", "method": {"name": "r²SCAN+rVV10 by independent particles, moved to HSE06's gap, without excitons, local fields, phonons or spin–orbit coupling", "program": "our DFT code", "known_error": "We have no test with 4f electrons held in the core, and in our tests on 54 other crystals with direct gaps over 1.2 eV, it missed the refractive index measured below the gap by 3% on average."}, "notes": ["The 4f electrons of Ho are held in the core, so every transition from or to them is missing, and the real crystal can absorb light below these onsets.", "The onsets share the error of HSE06's gap. In our tests on six semiconductors with 4f electrons in the core, HSE06's gap was narrower than the measured one, mostly an edge of absorption, by 0.35 eV on average and by up to 0.6.", "The remaining notes are on the crystal's structure and ground state.", "Ho is calculated as trivalent, with its 4f electrons held in the core, so their moment and levels are left out. Its PAW file is pslibrary's, regenerated with an added f projector that was set by agreement with VASP.", "The gap in r²SCAN+rVV10 is usually too narrow, but the 4f levels that are left out, above all Pr's and Tb's, can really lie inside a wide gap, and make the real one narrower still."], "values": {"refractive_index_at_long_wavelengths": 2.28, "electronic_permittivity": 5.2, "refractive_index_at_589_nm": 2.42, "refractive_index_at_589_nm_by_polarisation": {"perpendicular to the ab plane": 2.36, "along b": 2.45, "along a": 2.45}, "birefringence_at_long_wavelengths": 0.064, "birefringence_at_589_nm": 0.09, "abbe_number": null, "onset_of_direct_absorption_at_1_per_μm_eV": 3.32, "onset_above_band_gap_eV": 0.73, "onset_of_direct_absorption_at_10_per_μm_eV": 3.42, "direct_absorption_at_589_nm_per_μm": 0, "efficiency_of_an_ideal_solar_cell_0.5_μm_thick_by_direct_absorption_percent": 1.6}, "structure": {"cell": {"a": 7.271, "b": 4.201, "c": 8.653, "beta": 106.26}, "sites": [["Cs", "1a", 0, 0, 0], ["Cs", "1e", 0.5, 0.5, 0], ["Ho", "1f", 0, 0.5, 0.5], ["Y", "1g", 0.5, 0, 0.5], ["Se", "2m", 0.227, 0, 0.6861], ["Se", "2n", 0.2695, 0.5, 0.3132]], "relaxed_in": "r²SCAN+rVV10", "starting_structure": "a calculated one from the Alexandria database"}, "ground_state": {"method": "r²SCAN+rVV10", "program": "our DFT code", "energy_above_hull_meV_per_atom": 1, "magnetic_order_without_4f_moments": "none"}, "notes_on_the_results": {"notes": ["Every transition is moved up by 0.48 eV, which makes the least direct gap 2.60 eV, as in HSE06. That is also its band gap, to within 0.02 eV.", "The transition across r²SCAN+rVV10's least direct gap, at Γ, is forbidden or nearly so: its Kane energy 2|p|²/m is under 0.01 eV. The first transition at that point whose mean Kane energy is 1 eV or more lies 0.76 eV higher.", "Direct absorption that is under 1 per μm, but can still matter in a thick piece, begins at the least direct gap of 2.60 eV.", "The polarisations' onsets lie close together: their spread, from where one reaches 1 per μm to where all do, is 0.02 eV.", "Up to 10 eV, the mean ε₂, smoothed by 0.1 eV, has peaks of 7.0 at 4.1 eV and 8.5 at 7.1 eV.", "The mean index rises by 0.1281 from 656 to 486 nm, for an Abbe number of 11.1, which doesn't count, since the crystal absorbs at or near those wavelengths.", "Sunlight (AM1.5G) offers 5.1 mA/cm² above the band gap of 2.59 eV, of which a film 500 nm thick on a mirror, with no reflection at its front, absorbs 0.8. With only the radiative loss of a perfect absorber with that gap, a film's efficiency would be 1.6%."]}, "run_times": {"this_property": ["Our DFT code, HSE06 single point with band energies (8 atoms, 48 k-points, bands at 3 k-points): 2.5 min on 16 vCPUs (Intel Xeon).", "Our DFT code, r²SCAN+rVV10 single point with independent-particle optics (8 atoms, 72 k-points, 36-point k-mesh for the optics, 107 bands, k·p interpolation between the k-points): 1.9 min on 4 vCPUs (Intel Xeon).", "Our DFT code, r²SCAN+rVV10 single point with independent-particle optics (8 atoms, 72 k-points, 1 k-point for the optics, 26 empty bands): 32 s on 4 vCPUs (Intel Xeon).", "Together these used 50 vCPU-minutes."]}}